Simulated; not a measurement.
{"material": "Fd-3m LaNi₂(111) on Pnma CoB(001)", "family": "joints between two conductors", "design": {"substrate": "CoB", "film": "LaNi2", "fit": 1}, "method": "One abrupt interface between two stoichiometric slabs in vacuum, at 0 K, with the film strained to the substrate. Indices are on the axes of each space group's standard setting. Each crystal was relaxed beforehand in r²SCAN+rVV10 in VASP. The learned potential PET-MAD ranked its faces and endings, and with D3 chose the arrangement, and but for magnetic metals and some other magnets set the film's thinning and inner displacements and each slab's far face, which DFT holds as they are. r²SCAN+rVV10 in our DFT code (PAW, 480 eV, dipole correction) relaxed up to 6 Å on each side of the interface, and the same atoms of each slab alone, for up to three pairs of endings. The values are those of the pair with the highest work of separation less the cost of its two cuts, which is the potential's less what the bare slabs gain in DFT. That pair's bare film is then compared, by its shape, with a table, made once beforehand, of the substrates that this library's calculations relaxed for the same cut of its face. Here the most like of them lies clearly above the lowest in a cell that tiles this one, of those with no more paired anions. So the film is also started from that lowest slab, strained to fit, and relaxed and run in the same way as the search's. It ends 0.24 J/m² lower, so the work of separation, the film's bare levels and the contact potential are that film's.", "check_against_measurements": {"summary": "The works were compared with published values for 30 pairs. The 6 pairs of solid elements, whose values rest on estimated surface energies, were 0.27 J/m² off (root mean square), but the 24 of a metal on a carbide, nitride or boride, mostly measured as liquid drops and then raised by 28% (the median by which the solid metals' calculated surface energies exceed their liquids' measured surface tensions), were 1.3 J/m² too high on average, and their differences hardly beat predicting none (1.15 against 1.26 J/m²). The work functions of 41 faces, nearly all of elements, were 0.31 eV off, and 0.11 eV too low on average. Works between other compounds, and the distance, are unchecked. About a fifth of the library was added after this comparison: most of its magnets, ordered alloys and semimetals, every crystal of over 24 atoms, and those with Pr, Nd or a noble gas.", "properties": {"work of separation": {"bar": "missed, with an error in a change of 1.18 J/m², against a bar of 0.45 and 1.44 for predicting no change", "least_change_taken_as_resolved": "1.45 J/m²"}, "contact potential": {"bar": "missed, with an error in a change of 0.41 eV, against a bar of 0.30 and 0.82 for predicting no change", "least_change_taken_as_resolved": "0.45 eV"}}}, "warnings": ["Nothing tests how far the two crystals would react in time, or whether this interface could be grown. Other faces, endings or oxygen contents can give very different values."], "caution": "Some of these results are doubtful; see the notes after them.", "substrate": {"formula": "CoB", "space_group": "Pnma", "lattice_lengths_A": [5.106, 3.041, 3.88], "face": "(001)", "cells_in_the_ending": 1, "outer_planes_before_relaxing": "CoB, CoB at 1.0 Å, CoB at 1.9 Å, CoB at 2.9 Å", "on_the_relaxed_bare_face": "each element's outermost atom lies at a depth of 0.0 Å for Co and 0.1 Å for B", "bare_work_function_eV": 4.93}, "film": {"formula": "LaNi2", "space_group": "Fd-3m", "lattice_lengths_A": [7.277, 7.277, 7.277], "face": "(111)", "cells_in_the_ending": 1, "outer_planes_before_relaxing": "Ni, La at 0.5 Å, Ni₃ at 2.1 Å", "on_the_relaxed_bare_face": "each element's outermost atom lies at a depth of 0.0 Å for La and 0.7 Å for Ni", "note": "The lattice lengths are the unstrained crystal's, and the bare levels the strained film's.", "bare_work_function_eV": 3.16}, "fit": "2 cells of LaNi₂(111) on 3 of CoB(001), with [10-1] along [100], in 46.6 Å² and 108 atoms; the film is strained by +2.4% and −0.8% in the plane and −0.8% along its normal", "values": {"work_of_separation_J_per_m2": null, "shortest_distance_across_A": 2.04, "contact_potential_eV": -1.77}, "standard_errors": {"work_of_separation_J_per_m2": null, "shortest_distance_across_A": 0.02, "contact_potential_eV": 0.17}, "definitions": {"work_of_separation_J_per_m2": "The energy to part the interface into two relaxed slabs, with the film still strained.", "shortest_distance_across_A": "The shortest distance between an atom of the substrate and one of the film.", "contact_potential_eV": "The film's work function less the substrate's, on the bare faces that join.", "standard_errors": "Rough allowances for tied endings or joined cells, a field in a slab, charge in r²SCAN's bands or a semimetal's gap on the k-mesh. They aren't statistical, and leave out the method's own error."}, "search": ["CoB ends, before relaxing and in one cell of its face, in CoB, CoB at 1.0 Å, CoB at 1.9 Å, CoB at 2.9 Å", "LaNi₂ ends, before relaxing and in one cell of its face, in Ni, La at 0.5 Å, Ni₃ at 2.1 Å"], "other_endings": ["with CoB ending in another arrangement of the same planes, the search's own cells rank 0.03 J/m² behind in the same DFT, and that pair was taken no further", "with LaNi₂ ending in La, Ni₃ at 1.6 Å, the search's own cells rank 0.98 J/m² behind in the same DFT, and that pair was taken no further", "another pair of endings ties with the first, in this ranking or in the potential's alone, so its values could have come first"], "bonding": "shortest distance across 2.04 Å (Ni–B, the film's atom first); contacts within 1.17 times their covalent radii and 0.7 Å of both atoms' shortest: Ni–B 6.4 per nm² at 2.04–2.21 Å, Ni–Co 8.6 per nm² at 2.37–2.58 Å, La–Co 10.7 per nm² at 2.64–3.17 Å, La–B 8.6 per nm² at 2.76–3.32 Å", "structure": {"cell_A": [[0.0, 5.106, 0.0], [-9.123, 0.0, 0.0], [0.0, 0.0, 38.4]], "symbols": "B Co Co B B Co Co B B Co Co B B Co Co B B Co Co B B Co Co B B Co Co B B Co Co B B Co Co B B Co Co B B Co Co B B Co Co B B Co Co B B Co Co B B Co Co B B Co Co B B Co Co B B Co Co B La Ni Ni Ni La Ni La Ni Ni Ni La Ni La Ni Ni Ni La Ni La Ni Ni Ni La Ni La Ni Ni Ni La Ni La Ni Ni Ni La Ni", "substrate_atoms": 72, "positions_from_the_learned_potential_A": [[-5.32, 2.39, 7.3], [-3.8, 1.04, 7.29], [-3.8, 3.43, 8.05], [-5.32, 4.9, 8.07], [-3.8, 0.13, 9.06], [-5.32, 1.62, 9.14], [-5.32, 4.19, 10.05], [-3.8, 2.73, 10.05], [-5.32, 2.38, 11.02], [-3.8, 0.91, 11.03], [-3.8, 3.46, 11.97], [-5.32, 4.94, 11.98], [-3.8, 0.17, 12.95], [-5.32, 1.65, 12.96], [-5.33, 4.2, 13.91], [-3.8, 2.72, 13.91], [-5.32, 2.39, 14.87], [-3.81, 0.92, 14.87], [-3.79, 3.45, 15.78], [-5.32, 4.94, 15.86], [-3.8, 0.21, 16.81], [-5.35, 1.65, 16.83], [-5.18, 4.09, 17.69], [-3.72, 2.71, 17.7], [-2.28, 2.39, 7.3], [-0.76, 1.04, 7.29], [-0.76, 3.43, 8.05], [-2.28, 4.9, 8.07], [-0.76, 0.13, 9.06], [-2.28, 1.62, 9.14], [-2.28, 4.19, 10.05], [-0.76, 2.73, 10.05], [-2.28, 2.38, 11.02], [-0.76, 0.91, 11.03], [-0.76, 3.46, 11.97], [-2.28, 4.94, 11.98], [-0.76, 0.17, 12.95], [-2.28, 1.65, 12.96], [-2.28, 4.19, 13.9], [-0.76, 2.73, 13.92], [-2.28, 2.36, 14.87], [-0.74, 0.92, 14.87], [-0.79, 3.44, 15.81], [-2.29, 4.97, 15.81], [-0.76, 0.18, 16.76], [-2.25, 1.63, 16.87], [-2.32, 4.2, 17.65], [-0.83, 2.7, 17.8], [-8.36, 2.39, 7.3], [-6.84, 1.04, 7.29], [-6.84, 3.43, 8.05], [-8.36, 4.9, 8.07], [-6.84, 0.13, 9.06], [-8.36, 1.62, 9.14], [-8.36, 4.19, 10.05], [-6.84, 2.73, 10.05], [-8.36, 2.38, 11.02], [-6.84, 0.91, 11.03], [-6.84, 3.46, 11.97], [-8.36, 4.94, 11.98], [-6.84, 0.17, 12.95], [-8.36, 1.65, 12.96], [-8.36, 4.19, 13.92], [-6.85, 2.72, 13.92], [-8.36, 2.38, 14.9], [-6.85, 0.91, 14.89], [-6.82, 3.47, 15.83], [-8.35, 4.96, 15.86], [-6.84, 0.17, 16.89], [-8.33, 1.65, 16.94], [-8.47, 4.05, 17.64], [-6.84, 2.87, 17.78], [-3.99, 4.5, 31.11], [-1.72, 0.65, 29.61], [-1.72, 3.23, 29.6], [-4.05, 1.94, 29.6], [-4.02, 4.49, 28.02], [-0.97, 4.49, 27.53], [-2.47, 1.94, 27.04], [-0.19, 3.21, 25.48], [-0.19, 0.66, 25.48], [-2.48, 4.49, 25.48], [-2.47, 1.96, 23.91], [-3.96, 4.53, 23.44], [-0.92, 4.5, 22.76], [-3.16, 3.36, 21.34], [-3.12, 0.76, 21.36], [-0.93, 2.11, 21.42], [-0.5, 0.3, 19.55], [-2.36, 2.45, 19.3], [-8.55, 1.95, 31.11], [-6.29, 3.2, 29.61], [-6.29, 0.68, 29.6], [-8.62, 4.49, 29.6], [-8.59, 1.94, 28.02], [-5.53, 1.94, 27.53], [-7.03, 4.49, 27.04], [-4.75, 0.66, 25.48], [-4.75, 3.22, 25.48], [-7.04, 1.94, 25.48], [-7.03, 4.48, 23.92], [-8.55, 1.9, 23.46], [-5.45, 1.95, 22.78], [-7.64, 0.55, 21.45], [-7.76, 3.05, 21.42], [-5.41, 4.34, 21.4], [-5.22, 1.31, 19.55], [-6.87, 3.94, 19.49]], "relaxed_positions_A": [[-5.32, 2.39, 7.3], [-3.8, 1.04, 7.29], [-3.8, 3.43, 8.05], [-5.32, 4.9, 8.07], [-3.8, 0.13, 9.06], [-5.32, 1.62, 9.14], [-5.32, 4.19, 10.05], [-3.8, 2.73, 10.05], [-5.32, 2.38, 11.02], [-3.8, 0.91, 11.03], [-3.8, 3.46, 11.97], [-5.32, 4.94, 11.98], [-3.8, 0.17, 12.95], [-5.32, 1.65, 12.96], [-5.33, 4.2, 13.91], [-3.8, 2.72, 13.91], [-5.33, 2.39, 14.88], [-3.81, 0.91, 14.9], [-3.78, 3.47, 15.8], [-5.32, 4.95, 15.87], [-3.8, 0.22, 16.85], [-5.37, 1.66, 16.85], [-5.2, 4.1, 17.72], [-3.73, 2.74, 17.7], [-2.28, 2.39, 7.3], [-0.76, 1.04, 7.29], [-0.76, 3.43, 8.05], [-2.28, 4.9, 8.07], [-0.76, 0.13, 9.06], [-2.28, 1.62, 9.14], [-2.28, 4.19, 10.05], [-0.76, 2.73, 10.05], [-2.28, 2.38, 11.02], [-0.76, 0.91, 11.03], [-0.76, 3.46, 11.97], [-2.28, 4.94, 11.98], [-0.76, 0.17, 12.95], [-2.28, 1.65, 12.96], [-2.28, 4.2, 13.9], [-0.76, 2.72, 13.92], [-2.28, 2.37, 14.88], [-0.74, 0.91, 14.89], [-0.79, 3.45, 15.81], [-2.29, 4.99, 15.83], [-0.76, 0.2, 16.78], [-2.28, 1.66, 16.9], [-2.29, 4.23, 17.7], [-0.82, 2.7, 17.75], [-8.36, 2.39, 7.3], [-6.84, 1.04, 7.29], [-6.84, 3.43, 8.05], [-8.36, 4.9, 8.07], [-6.84, 0.13, 9.06], [-8.36, 1.62, 9.14], [-8.36, 4.19, 10.05], [-6.84, 2.73, 10.05], [-8.36, 2.38, 11.02], [-6.84, 0.91, 11.03], [-6.84, 3.46, 11.97], [-8.36, 4.94, 11.98], [-6.84, 0.17, 12.95], [-8.36, 1.65, 12.96], [-8.36, 4.2, 13.91], [-6.85, 2.71, 13.93], [-8.36, 2.38, 14.91], [-6.85, 0.9, 14.9], [-6.82, 3.48, 15.84], [-8.35, 4.96, 15.87], [-6.84, 0.16, 16.9], [-8.31, 1.66, 16.91], [-8.46, 4.05, 17.68], [-6.83, 2.89, 17.81], [-3.98, 4.52, 31.18], [-1.72, 0.66, 29.68], [-1.72, 3.25, 29.67], [-4.05, 1.95, 29.67], [-4.02, 4.5, 28.09], [-0.96, 4.51, 27.6], [-2.46, 1.95, 27.11], [-0.18, 3.23, 25.55], [-0.18, 0.68, 25.55], [-2.48, 4.51, 25.55], [-2.48, 2.0, 23.97], [-3.96, 4.54, 23.5], [-0.94, 4.54, 22.81], [-3.17, 3.41, 21.37], [-3.11, 0.76, 21.44], [-0.94, 2.16, 21.44], [-0.4, 0.44, 19.57], [-2.35, 2.52, 19.34], [-8.55, 1.96, 31.18], [-6.28, 3.21, 29.68], [-6.28, 0.69, 29.67], [-8.61, 4.51, 29.67], [-8.58, 1.95, 28.09], [-5.52, 1.95, 27.6], [-7.03, 4.5, 27.11], [-4.74, 0.67, 25.55], [-4.75, 3.23, 25.55], [-7.04, 1.95, 25.55], [-7.03, 4.48, 23.99], [-8.56, 1.92, 23.51], [-5.44, 1.96, 22.81], [-7.62, 0.59, 21.54], [-7.77, 3.1, 21.5], [-5.41, 4.37, 21.45], [-5.16, 1.28, 19.55], [-6.88, 3.95, 19.56]], "largest_force_eV_per_A": 0.014}, "notes_on_the_results": {"warnings": ["Alone, the slab of LaNi₂ has rearranged, moving an atom of La by 3.3 Å. Its bare levels are that slab's, and the work is measured against it.", "The joined cell is the search's own, and wasn't started again from the lower bare film, so it may not be the lowest. A lower one would have a higher work, and could have another line-up and dipole.", "The comparison with measurements had each search's own bare slabs and joined cell, so it doesn't test a work that is found this way."], "why_null": "Values of work_of_separation_J_per_m2 that aren't known to be sound are left out."}, "run_times": ["structure search with the learned potential PET-MAD and D3 (108 atoms): 331 s on 16 vCPUs (AMD EPYC).", "r²SCAN+rVV10 relaxation of a slab in our DFT code, 5 runs (72 to 108 atoms): 54 to 400 s each on 16 vCPUs (AMD EPYC, Intel Xeon).", "r²SCAN+rVV10 single point of a slab in our DFT code, 5 runs (72 to 108 atoms): 89 to 254 s each on 16 vCPUs (AMD EPYC, Intel Xeon).", "r²SCAN+rVV10 relaxation of a slab in our DFT code, 2 runs (36 atoms): 189 to 391 s each on 16 vCPUs (AMD EPYC, Intel Xeon).", "r²SCAN+rVV10 single point of a slab in our DFT code, 2 runs (36 atoms): 159 to 288 s each on 16 vCPUs (AMD EPYC).", "r²SCAN+rVV10 relaxation of the film that starts from the table's slab in our DFT code (36 atoms): 275 s on 16 vCPUs (Intel Xeon).", "r²SCAN+rVV10 single point of the film that starts from the table's slab in our DFT code (36 atoms): 321 s on 16 vCPUs (Intel Xeon)."]}